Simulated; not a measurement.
{"formula": "NiAs2", "space_group": "Pnnm", "property": "plasma frequency and Fermi velocity", "method": {"name": "r²SCAN", "program": "The DFT code and BoltzTraP2 26.3.1", "known_error": "In our tests on 28 metals, its plasma frequencies missed the measured ones by 13% in the median and were mostly too high, most of all in the magnets Fe and FeSn, at 1.7 and 2.6 times the measured."}, "notes": ["BoltzTraP2 interpolated the bands from 858 irreducible k-points. The sums over the Fermi surface are at 300 K, without spin–orbit coupling. The plasma frequency is Drude's, unscreened. All electrons are taken to have one mean free path λ, which isn't calculated. Correlations that make electrons heavier are left out."], "structure": {"cell": {"a": 4.757, "b": 5.772, "c": 3.553}, "sites": [["Ni", "2a", 0, 0, 0], ["As", "4g", 0.2044, 0.3703, 0]], "relaxed_in": "r²SCAN", "starting_structure": "a measured one from the Crystallography Open Database"}, "values": {"plasma_frequency_eV": 4.08, "rms_fermi_velocity_1e5_m_per_s": 5.03, "resistivity_times_mean_free_path_1e-16_ohm_m2": 16.6, "lowest_plasma_frequency_eV": 3.69, "highest_plasma_frequency_eV": 4.7, "resistivity_times_mean_free_path_along_best_axis_1e-16_ohm_m2": 14.2, "resistivity_times_mean_free_path_along_worst_axis_1e-16_ohm_m2": 18.7}, "ground_state": {"method": "r²SCAN", "program": "dft", "energy_above_hull_meV_per_atom": 0, "magnetic_order": "none"}, "notes_on_the_results": {"notes": ["The plasma frequency is 4.70 eV along c, 3.77 along b and 3.69 along a, with a root mean square of 4.08.", "The resistivity times λ is 14.2 × 10⁻¹⁶ Ω m² along c, 17.7 along b and 18.7 along a, with a harmonic mean of 16.6."]}, "run_times": {"this_property": ["r²SCAN single point with band energies (6 atoms, 480 k-points, bands at 140 k-points): 11 s on 4 vCPUs (AMD EPYC).", "r²SCAN single point with band energies, 4 runs (6 atoms, 480 k-points): from 5 s (bands at 320 k-points) to 14 s (bands at 858 k-points) on 16 vCPUs (AMD EPYC), summing to 33 s.", "BoltzTraP2, band interpolation and Boltzmann transport, 3 runs (6 atoms, 6 bands): from 6 s (140 irreducible k-points) to 6 s (858 irreducible k-points) on 4 vCPUs (AMD EPYC), summing to 18 s.", "Together these used 11 vCPU-minutes."]}}